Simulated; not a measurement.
{"series": "On β-ZrF₄(-111), HL hands one L to one Zr atom, and leaves with one of the surface's halogen atoms", "what_changes": "the ligand L", "about": "These values are gathered from the members' own records, and the series may have further members that aren't given here. A pair of members is compared in the methods that have both. The methods disagree on it if two put it in opposite orders, each by more than any stated margin, and it's otherwise too close to tell if one is within that margin. Signs are counted likewise. A percentage is null where the mean size is within the margin. Agreement between methods doesn't show that they're right.", "quantities": [{"quantity": "the barrier from the lowest earlier minimum on the surface to the saddle, in eV", "methods_and_checks": ["A model of a step in thermal atomic layer etching. Materials and reagents are varied systematically, so this pair needn't be a known or workable etch. A star marks what is bound to the surface. Each gas is the one written molecule, though some would condense or form dimers, as those of Al and Ga do strongly. Plane-wave PAW DFT on slabs in the DFT code, with no zero-point terms. A learned potential proposed the structures, r²SCAN+rVV10 converged them, and any other method is a single point on those. This sort missed our check against the temperatures at which chlorosilanes begin to exchange Cl for F on fluoride powders, which tests only an order. Over 14 cases, the path's highest point over the free reagent in r²SCAN+rVV10 put 16 of 22 like pairs (73%) in the measured order, where the mark was 75% and chance gives 50%. No other reagent or sort of surface was tested. Si(CH₃)₄, which doesn't react, lay above SiCl₄ on 5 of the 5 fluorides that have both values, where the mark was 5 of 6. No single step's measured barrier was found. RPBE has no dispersion term, so can put a state that dispersion binds, as it does a large adsorbed molecule, far too high. The methods' agreement is therefore also counted without it. A search with twice the effort and another seed led DFT to a highest saddle or a product over 0.1 eV lower in 8 of 28 repeated cases (by up to 1.19 eV), and to another sort of outcome in 3. On bare oxides alone, it found a lower one in 4 of 7. "], "members": [{"member": "Cl", "note": "F* + HCl → Cl* + HF. H goes to a terminal F of the same Zr atom. In r²SCAN+rVV10 this path's own products lie 0.2 eV above the saddle.", "r²SCAN+rVV10": 0.53, "HSE06-D3(BJ)": 0.6, "rev-vdW-DF2": 0.55, "RPBE": 0.52, "ωB97M-V": 0.7}, {"member": "HCOO", "note": "F* + HCOOH → HCOO* + HF. H goes to a terminal F of the same Zr atom. In r²SCAN+rVV10 this path's own products lie 0.4 eV above the saddle. Its path's highest saddle is another motion's."}, {"member": "acac", "note": "F* + Hacac → acac* + HF. acac is acetylacetonate. H goes to a terminal F of the same Zr atom. In r²SCAN+rVV10 this path's own products lie 0.2 eV above the saddle. No path was converged up to one of its minima, so a higher saddle may lie there. Its own record lists a doubt. It counts from the gas bound at another site.", "r²SCAN+rVV10": 0.98, "HSE06-D3(BJ)": 1.06, "rev-vdW-DF2": 0.99, "RPBE": 1.07, "ωB97M-V": 1.07}, {"member": "hfac", "note": "F* + Hhfac → hfac* + HF. hfac is hexafluoroacetylacetonate. H goes to a terminal F of the same Zr atom. Its own record lists a doubt. It counts from the gas bound at another site.", "r²SCAN+rVV10": 0.86, "HSE06-D3(BJ)": 0.92, "rev-vdW-DF2": 0.89, "RPBE": 0.88, "ωB97M-V": 0.93}], "agreement": {"margin": 0.03, "all methods but RPBE": {"on_each_member's_sign": {"agree": 3, "disagree": 0}, "on_each_pair's_order": {"agree": 3, "disagree": 0}}, "all methods": {"on_each_member's_sign": {"agree": 3, "disagree": 0}, "on_each_pair's_order": {"agree": 3, "disagree": 0}}, "HSE06-D3(BJ) against r²SCAN+rVV10": {"on_each_member's_sign": {"agree": 3, "disagree": 0}, "on_each_pair's_order": {"agree": 3, "disagree": 0}, "mean_difference": 0.07, "mean_absolute_difference_as_percent_of_the_mean_size": 8.9, "mean_absolute_difference_in_changes_between_members_as_percent_of_their_mean_size": 4.4}, "rev-vdW-DF2 against r²SCAN+rVV10": {"on_each_member's_sign": {"agree": 3, "disagree": 0}, "on_each_pair's_order": {"agree": 3, "disagree": 0}, "mean_difference": 0.02, "mean_absolute_difference_as_percent_of_the_mean_size": 2.5, "mean_absolute_difference_in_changes_between_members_as_percent_of_their_mean_size": 4.4}, "ωB97M-V against r²SCAN+rVV10": {"on_each_member's_sign": {"agree": 3, "disagree": 0}, "on_each_pair's_order": {"agree": 3, "disagree": 0}, "mean_difference": 0.11, "mean_absolute_difference_as_percent_of_the_mean_size": 13.9, "mean_absolute_difference_in_changes_between_members_as_percent_of_their_mean_size": 22.2}, "RPBE against r²SCAN+rVV10": {"on_each_member's_sign": {"agree": 3, "disagree": 0}, "on_each_pair's_order": {"agree": 3, "disagree": 0}, "mean_difference": 0.0333, "mean_absolute_difference_as_percent_of_the_mean_size": 5.1, "mean_absolute_difference_in_changes_between_members_as_percent_of_their_mean_size": 22.2}}}, {"quantity": "the largest rise on the whole way from the reactants to the products, any desorption included, in eV", "methods_and_checks": ["A model of a step in thermal atomic layer etching. Materials and reagents are varied systematically, so this pair needn't be a known or workable etch. A star marks what is bound to the surface. Each gas is the one written molecule, though some would condense or form dimers, as those of Al and Ga do strongly. Plane-wave PAW DFT on slabs in the DFT code, with no zero-point terms. A learned potential proposed the structures, r²SCAN+rVV10 converged them, and any other method is a single point on those. This sort missed our check against the temperatures at which chlorosilanes begin to exchange Cl for F on fluoride powders, which tests only an order. Over 14 cases, the path's highest point over the free reagent in r²SCAN+rVV10 put 16 of 22 like pairs (73%) in the measured order, where the mark was 75% and chance gives 50%. No other reagent or sort of surface was tested. Si(CH₃)₄, which doesn't react, lay above SiCl₄ on 5 of the 5 fluorides that have both values, where the mark was 5 of 6. No single step's measured barrier was found. RPBE has no dispersion term, so can put a state that dispersion binds, as it does a large adsorbed molecule, far too high. The methods' agreement is therefore also counted without it. A search with twice the effort and another seed led DFT to a highest saddle or a product over 0.1 eV lower in 8 of 28 repeated cases (by up to 1.19 eV), and to another sort of outcome in 3. On bare oxides alone, it found a lower one in 4 of 7. "], "members": [{"member": "Cl", "note": "F* + HCl → Cl* + HF. H goes to a terminal F of the same Zr atom. In r²SCAN+rVV10 this path's own products lie 0.2 eV above the saddle.", "r²SCAN+rVV10": 0.68, "HSE06-D3(BJ)": 0.6, "rev-vdW-DF2": 0.62, "RPBE": 0.63, "ωB97M-V": 0.7}, {"member": "HCOO", "note": "F* + HCOOH → HCOO* + HF. H goes to a terminal F of the same Zr atom. In r²SCAN+rVV10 this path's own products lie 0.4 eV above the saddle. Its path ends far above the lowest product."}, {"member": "acac", "note": "F* + Hacac → acac* + HF. acac is acetylacetonate. H goes to a terminal F of the same Zr atom. In r²SCAN+rVV10 this path's own products lie 0.2 eV above the saddle. No path was converged up to one of its minima, so a higher saddle may lie there. Its own record lists a doubt. It counts from the gas bound at another site.", "r²SCAN+rVV10": 1.17, "HSE06-D3(BJ)": 1.06, "rev-vdW-DF2": 1.04, "RPBE": 1.07, "ωB97M-V": 1.13}, {"member": "hfac", "note": "F* + Hhfac → hfac* + HF. hfac is hexafluoroacetylacetonate. H goes to a terminal F of the same Zr atom. Its own record lists a doubt. It counts from the gas bound at another site.", "r²SCAN+rVV10": 0.91, "HSE06-D3(BJ)": 0.92, "rev-vdW-DF2": 0.89, "RPBE": 1.18, "ωB97M-V": 0.93}], "agreement": {"margin": 0.03, "all methods but RPBE": {"on_each_member's_sign": {"agree": 3, "disagree": 0}, "on_each_pair's_order": {"agree": 3, "disagree": 0}}, "all methods": {"on_each_member's_sign": {"agree": 3, "disagree": 0}, "on_each_pair's_order": {"agree": 2, "disagree": 1}}, "HSE06-D3(BJ) against r²SCAN+rVV10": {"on_each_member's_sign": {"agree": 3, "disagree": 0}, "on_each_pair's_order": {"agree": 3, "disagree": 0}, "mean_difference": -0.06, "mean_absolute_difference_as_percent_of_the_mean_size": 7.2, "mean_absolute_difference_in_changes_between_members_as_percent_of_their_mean_size": 24.5}, "rev-vdW-DF2 against r²SCAN+rVV10": {"on_each_member's_sign": {"agree": 3, "disagree": 0}, "on_each_pair's_order": {"agree": 3, "disagree": 0}, "mean_difference": -0.07, "mean_absolute_difference_as_percent_of_the_mean_size": 7.6, "mean_absolute_difference_in_changes_between_members_as_percent_of_their_mean_size": 22.4}, "ωB97M-V against r²SCAN+rVV10": {"on_each_member's_sign": {"agree": 3, "disagree": 0}, "on_each_pair's_order": {"agree": 3, "disagree": 0}, "mean_difference": 0.0, "mean_absolute_difference_as_percent_of_the_mean_size": 2.9, "mean_absolute_difference_in_changes_between_members_as_percent_of_their_mean_size": 12.2}, "RPBE against r²SCAN+rVV10": {"on_each_member's_sign": {"agree": 3, "disagree": 0}, "on_each_pair's_order": {"agree": 2, "disagree": 1}, "mean_difference": 0.04, "mean_absolute_difference_as_percent_of_the_mean_size": 15.2, "mean_absolute_difference_in_changes_between_members_as_percent_of_their_mean_size": 75.5}}}, {"quantity": "the saddle's energy from the gas, in eV", "methods_and_checks": ["A model of a step in thermal atomic layer etching. Materials and reagents are varied systematically, so this pair needn't be a known or workable etch. A star marks what is bound to the surface. Each gas is the one written molecule, though some would condense or form dimers, as those of Al and Ga do strongly. Plane-wave PAW DFT on slabs in the DFT code, with no zero-point terms. A learned potential proposed the structures, r²SCAN+rVV10 converged them, and any other method is a single point on those. This sort missed our check against the temperatures at which chlorosilanes begin to exchange Cl for F on fluoride powders, which tests only an order. Over 14 cases, the path's highest point over the free reagent in r²SCAN+rVV10 put 16 of 22 like pairs (73%) in the measured order, where the mark was 75% and chance gives 50%. No other reagent or sort of surface was tested. Si(CH₃)₄, which doesn't react, lay above SiCl₄ on 5 of the 5 fluorides that have both values, where the mark was 5 of 6. No single step's measured barrier was found. RPBE has no dispersion term, so can put a state that dispersion binds, as it does a large adsorbed molecule, far too high. The methods' agreement is therefore also counted without it. A search with twice the effort and another seed led DFT to a highest saddle or a product over 0.1 eV lower in 8 of 28 repeated cases (by up to 1.19 eV), and to another sort of outcome in 3. On bare oxides alone, it found a lower one in 4 of 7. "], "members": [{"member": "Cl", "note": "F* + HCl → Cl* + HF. H goes to a terminal F of the same Zr atom. In r²SCAN+rVV10 this path's own products lie 0.2 eV above the saddle.", "r²SCAN+rVV10": 0.12, "HSE06-D3(BJ)": 0.21, "rev-vdW-DF2": 0.23, "RPBE": 0.63, "ωB97M-V": 0.31}, {"member": "HCOO", "note": "F* + HCOOH → HCOO* + HF. H goes to a terminal F of the same Zr atom. In r²SCAN+rVV10 this path's own products lie 0.4 eV above the saddle. Its path's highest saddle is another motion's."}, {"member": "acac", "note": "F* + Hacac → acac* + HF. acac is acetylacetonate. H goes to a terminal F of the same Zr atom. In r²SCAN+rVV10 this path's own products lie 0.2 eV above the saddle. No path was converged up to one of its minima, so a higher saddle may lie there. Its own record lists a doubt.", "r²SCAN+rVV10": -0.59, "HSE06-D3(BJ)": -0.4, "rev-vdW-DF2": -0.3, "RPBE": 0.95, "ωB97M-V": -0.54}, {"member": "hfac", "note": "F* + Hhfac → hfac* + HF. hfac is hexafluoroacetylacetonate. H goes to a terminal F of the same Zr atom. Its own record lists a doubt.", "r²SCAN+rVV10": -0.19, "HSE06-D3(BJ)": 0.04, "rev-vdW-DF2": 0.13, "RPBE": 1.18, "ωB97M-V": -0.12}], "agreement": {"margin": 0.03, "all methods but RPBE": {"on_each_member's_sign": {"agree": 2, "disagree": 1}, "on_each_pair's_order": {"agree": 3, "disagree": 0}}, "all methods": {"on_each_member's_sign": {"agree": 1, "disagree": 2}, "on_each_pair's_order": {"agree": 1, "disagree": 2}}, "HSE06-D3(BJ) against r²SCAN+rVV10": {"on_each_member's_sign": {"agree": 2, "disagree": 1}, "on_each_pair's_order": {"agree": 3, "disagree": 0}, "mean_difference": 0.17, "mean_absolute_difference_as_percent_of_the_mean_size": 56.7, "mean_absolute_difference_in_changes_between_members_as_percent_of_their_mean_size": 19.7}, "rev-vdW-DF2 against r²SCAN+rVV10": {"on_each_member's_sign": {"agree": 2, "disagree": 1}, "on_each_pair's_order": {"agree": 3, "disagree": 0}, "mean_difference": 0.24, "mean_absolute_difference_as_percent_of_the_mean_size": 80.0, "mean_absolute_difference_in_changes_between_members_as_percent_of_their_mean_size": 29.6}, "ωB97M-V against r²SCAN+rVV10": {"on_each_member's_sign": {"agree": 3, "disagree": 0}, "on_each_pair's_order": {"agree": 3, "disagree": 0}, "mean_difference": 0.103, "mean_absolute_difference_as_percent_of_the_mean_size": 34.4, "mean_absolute_difference_in_changes_between_members_as_percent_of_their_mean_size": 19.7}, "RPBE against r²SCAN+rVV10": {"on_each_member's_sign": {"agree": 1, "disagree": 2}, "on_each_pair's_order": {"agree": 1, "disagree": 2}, "mean_difference": 1.14, "mean_absolute_difference_as_percent_of_the_mean_size": 380.0, "mean_absolute_difference_in_changes_between_members_as_percent_of_their_mean_size": 145.1}}}, {"quantity": "the adsorption energy, in eV", "methods_and_checks": ["A model of a step in thermal atomic layer etching. Materials and reagents are varied systematically, so this pair needn't be a known or workable etch. A star marks what is bound to the surface. Each gas is the one written molecule, though some would condense or form dimers, as those of Al and Ga do strongly. Plane-wave PAW DFT on slabs in the DFT code, with no zero-point terms. A learned potential proposed the structures, r²SCAN+rVV10 converged them, and any other method is a single point on those. This sort missed our check against the temperatures at which chlorosilanes begin to exchange Cl for F on fluoride powders, which tests only an order. Over 14 cases, the path's highest point over the free reagent in r²SCAN+rVV10 put 16 of 22 like pairs (73%) in the measured order, where the mark was 75% and chance gives 50%. No other reagent or sort of surface was tested. Si(CH₃)₄, which doesn't react, lay above SiCl₄ on 5 of the 5 fluorides that have both values, where the mark was 5 of 6. No single step's measured barrier was found. RPBE has no dispersion term, so can put a state that dispersion binds, as it does a large adsorbed molecule, far too high. The methods' agreement is therefore also counted without it. A search with twice the effort and another seed led DFT to a highest saddle or a product over 0.1 eV lower in 8 of 28 repeated cases (by up to 1.19 eV), and to another sort of outcome in 3. On bare oxides alone, it found a lower one in 4 of 7. "], "members": [{"member": "Cl", "note": "F* + HCl → Cl* + HF.", "r²SCAN+rVV10": -0.41, "HSE06-D3(BJ)": -0.39, "rev-vdW-DF2": -0.33, "RPBE": 0.11, "ωB97M-V": -0.39}, {"member": "HCOO", "note": "F* + HCOOH → HCOO* + HF. Its own record lists a doubt.", "r²SCAN+rVV10": -1.28, "HSE06-D3(BJ)": -1.14, "rev-vdW-DF2": -1.03, "RPBE": -0.2, "ωB97M-V": -1.27}, {"member": "acac", "note": "F* + Hacac → acac* + HF. acac is acetylacetonate. Its own record lists a doubt.", "r²SCAN+rVV10": -1.57, "HSE06-D3(BJ)": -1.46, "rev-vdW-DF2": -1.29, "RPBE": -0.13, "ωB97M-V": -1.61}, {"member": "hfac", "note": "F* + Hhfac → hfac* + HF. hfac is hexafluoroacetylacetonate. Its own record lists a doubt.", "r²SCAN+rVV10": -1.06, "HSE06-D3(BJ)": -0.88, "rev-vdW-DF2": -0.76, "RPBE": 0.3, "ωB97M-V": -1.06}], "agreement": {"margin": 0.03, "all methods but RPBE": {"on_each_member's_sign": {"agree": 4, "disagree": 0}, "on_each_pair's_order": {"agree": 6, "disagree": 0}}, "all methods": {"on_each_member's_sign": {"agree": 2, "disagree": 2}, "on_each_pair's_order": {"agree": 4, "disagree": 2}}, "HSE06-D3(BJ) against r²SCAN+rVV10": {"on_each_member's_sign": {"agree": 4, "disagree": 0}, "on_each_pair's_order": {"agree": 6, "disagree": 0}, "mean_difference": 0.113, "mean_absolute_difference_as_percent_of_the_mean_size": 10.4, "mean_absolute_difference_in_changes_between_members_as_percent_of_their_mean_size": 13.8}, "rev-vdW-DF2 against r²SCAN+rVV10": {"on_each_member's_sign": {"agree": 4, "disagree": 0}, "on_each_pair's_order": {"agree": 6, "disagree": 0}, "mean_difference": 0.228, "mean_absolute_difference_as_percent_of_the_mean_size": 21.1, "mean_absolute_difference_in_changes_between_members_as_percent_of_their_mean_size": 18.6}, "ωB97M-V against r²SCAN+rVV10": {"on_each_member's_sign": {"agree": 4, "disagree": 0}, "on_each_pair's_order": {"agree": 6, "disagree": 0}, "mean_difference": -0.0025, "mean_absolute_difference_as_percent_of_the_mean_size": 1.6, "mean_absolute_difference_in_changes_between_members_as_percent_of_their_mean_size": 5.1}, "RPBE against r²SCAN+rVV10": {"on_each_member's_sign": {"agree": 2, "disagree": 2}, "on_each_pair's_order": {"agree": 4, "disagree": 2}, "mean_difference": 1.1, "mean_absolute_difference_as_percent_of_the_mean_size": 101.9, "mean_absolute_difference_in_changes_between_members_as_percent_of_their_mean_size": 82.2}}}, {"quantity": "the reaction energy, in eV", "methods_and_checks": ["A model of a step in thermal atomic layer etching. Materials and reagents are varied systematically, so this pair needn't be a known or workable etch. A star marks what is bound to the surface. Each gas is the one written molecule, though some would condense or form dimers, as those of Al and Ga do strongly. Plane-wave PAW DFT on slabs in the DFT code, with no zero-point terms. A learned potential proposed the structures, r²SCAN+rVV10 converged them, and any other method is a single point on those. This sort missed our check against the temperatures at which chlorosilanes begin to exchange Cl for F on fluoride powders, which tests only an order. Over 14 cases, the path's highest point over the free reagent in r²SCAN+rVV10 put 16 of 22 like pairs (73%) in the measured order, where the mark was 75% and chance gives 50%. No other reagent or sort of surface was tested. Si(CH₃)₄, which doesn't react, lay above SiCl₄ on 5 of the 5 fluorides that have both values, where the mark was 5 of 6. No single step's measured barrier was found. RPBE has no dispersion term, so can put a state that dispersion binds, as it does a large adsorbed molecule, far too high. The methods' agreement is therefore also counted without it. A search with twice the effort and another seed led DFT to a highest saddle or a product over 0.1 eV lower in 8 of 28 repeated cases (by up to 1.19 eV), and to another sort of outcome in 3. On bare oxides alone, it found a lower one in 4 of 7. "], "members": [{"member": "Cl", "note": "F* + HCl → Cl* + HF.", "r²SCAN+rVV10": 0.27, "HSE06-D3(BJ)": 0.19, "rev-vdW-DF2": 0.29, "RPBE": 0.35, "ωB97M-V": 0.29}, {"member": "HCOO", "note": "F* + HCOOH → HCOO* + HF. The surface after is in the lowest form that was found with the ligand on that atom, and not the path's own. Its own record lists a doubt.", "r²SCAN+rVV10": 0.0, "rev-vdW-DF2": 0.13, "RPBE": 0.67, "HSE06-D3(BJ)": 0.05, "ωB97M-V": -0.03}, {"member": "acac", "note": "F* + Hacac → acac* + HF. acac is acetylacetonate. Its own record lists a doubt.", "r²SCAN+rVV10": -0.4, "HSE06-D3(BJ)": -0.42, "rev-vdW-DF2": -0.25, "RPBE": 0.27, "ωB97M-V": -0.48}, {"member": "hfac", "note": "F* + Hhfac → hfac* + HF. hfac is hexafluoroacetylacetonate. Its own record lists a doubt.", "r²SCAN+rVV10": -0.15, "HSE06-D3(BJ)": -0.17, "rev-vdW-DF2": 0.02, "RPBE": 0.65, "ωB97M-V": -0.18}], "agreement": {"margin": 0.03, "all methods but RPBE": {"on_each_member's_sign": {"agree": 2, "disagree": 0, "too_close_to_tell": 2}, "on_each_pair's_order": {"agree": 6, "disagree": 0}}, "all methods": {"on_each_member's_sign": {"agree": 1, "disagree": 2, "too_close_to_tell": 1}, "on_each_pair's_order": {"agree": 3, "disagree": 2, "too_close_to_tell": 1}}, "HSE06-D3(BJ) against r²SCAN+rVV10": {"on_each_member's_sign": {"agree": 3, "disagree": 0, "too_close_to_tell": 1}, "on_each_pair's_order": {"agree": 6, "disagree": 0}, "mean_difference": -0.0175, "mean_absolute_difference_as_percent_of_the_mean_size": 20.7, "mean_absolute_difference_in_changes_between_members_as_percent_of_their_mean_size": 18.1}, "rev-vdW-DF2 against r²SCAN+rVV10": {"on_each_member's_sign": {"agree": 2, "disagree": 0, "too_close_to_tell": 2}, "on_each_pair's_order": {"agree": 6, "disagree": 0}, "mean_difference": 0.117, "mean_absolute_difference_as_percent_of_the_mean_size": 57.3, "mean_absolute_difference_in_changes_between_members_as_percent_of_their_mean_size": 21.8}, "ωB97M-V against r²SCAN+rVV10": {"on_each_member's_sign": {"agree": 3, "disagree": 0, "too_close_to_tell": 1}, "on_each_pair's_order": {"agree": 6, "disagree": 0}, "mean_difference": -0.03, "mean_absolute_difference_as_percent_of_the_mean_size": 19.5, "mean_absolute_difference_in_changes_between_members_as_percent_of_their_mean_size": 13.9}, "RPBE against r²SCAN+rVV10": {"on_each_member's_sign": {"agree": 1, "disagree": 2, "too_close_to_tell": 1}, "on_each_pair's_order": {"agree": 3, "disagree": 2, "too_close_to_tell": 1}, "mean_difference": 0.555, "mean_absolute_difference_as_percent_of_the_mean_size": 270.7, "mean_absolute_difference_in_changes_between_members_as_percent_of_their_mean_size": 100.0}}}]}